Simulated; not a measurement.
{"formula": "AgCrZrS4", "space_group": "Cm", "property": "magnetocrystalline anisotropy and orbital moments", "method": {"name": "r²SCAN with spin–orbit coupling, in the projected form, by second variation", "program": "dft", "known_error": "On insulators with first-row d³ or high-spin d⁵ ions in our tests, it missed the measured anisotropy by up to 0.35 meV per magnetic atom. On eight of those in the DFT code, second variation missed by up to 0.13 meV, which was half of that crystal's measured value, and gave the wrong sign for one with a tiny anisotropy. r²SCAN has no unique form for spins that can tilt. On 60 random magnets with small cells, in the DFT code but with older PAW data and coarser k-meshes, the spin–orbit part in its multicollinear form, which we trust less, differed from the projected form's by a median of 21%, and had the other sign for 6. In the projected form, second variation came within 10% of self-consistent runs for 56 of the 58 of those that had both."}, "notes": ["The anisotropy is for 0 K, and includes the dipolar energy. We haven't tested the orbital moments against measurements.", "An element's sites are numbered as they come in the structure.", "The remaining notes are on the crystal's structure and ground state.", "r²SCAN can choose the wrong magnetic order, or give one to a crystal that really has none."], "caution": "The crystal's structure or ground state is in some doubt; see the notes after the results.", "structure": {"cell": {"a": 14.326, "b": 3.622, "c": 6.151, "beta": 116.84}, "sites": [["Ag", "2a", 0, 0, 0], ["Cr", "2a", 0.2551, 0, 0.2887], ["Zr", "2a", 0.7476, 0, 0.7628], ["S", "2a", 0.1347, 0, 0.4777], ["S", "2a", 0.3605, 0, 0.0692], ["S", "2a", 0.6476, 0, 0.0212], ["S", "2a", 0.8624, 0, 0.5465]], "relaxed_in": "r²SCAN", "starting_structure": "a calculated one from the Materials Project"}, "values": {"anisotropy_constant_MJ_per_m3": 0.0041, "anisotropy_energy_meV_per_magnetic_atom": 0.0037, "easy_axis": "a", "hard_axis": "[0.20 0 1]", "direction_is_clear_of_the_known_error": false, "orbital_moments_μB": {"spins along a": {"Cr": -0.02}, "spins along b": {"Cr": -0.018}}}, "ground_state": {"method": "r²SCAN", "program": "dft", "energy_above_hull_meV_per_atom": 32, "magnetic_order": "antiferromagnetic"}, "notes_on_the_results": {"notes": ["In the calculated order, spins are parallel out to 3.62 Å, and opposed in all of the Cr–Cr pairs at 6.15 Å and in all at 7.14 Å. The real crystal's pattern can be another.", "Spin–orbit coupling is added to the collinear state by second variation. In r²SCAN the spin moments within atomic spheres are Cr ±2.75, S3 ±0.04 μB. Without spin–orbit coupling, and on a rough k-mesh, the gap is about 1.0 eV.", "The easiest direction comes out as a. Spins along b cost 0.0037 meV per magnetic atom more, and along [0.20 0 1], the hardest, 0.0511. The barrier between the first two is K = 0.0041 MJ/m³, to within about 0.0001 from the k-points and their smearing. K is less than semilocal functionals usually miss by in an insulator, so which direction is easier isn't settled.", "In meV per magnetic atom, the energy along b less that along a is made of +0.0311 from spin–orbit coupling in second variation and −0.0275 from the dipolar fields between the atoms (without a sample's shape). Half the change in each element's spin–orbit energy is Ag −0.0037, Cr +0.0329, Zr −0.0018, S +0.0039. That splits what two elements cause together equally between them, and would add up to the first part if second order were exact.", "Orbital moments are means over a site's atoms, projected on orthogonalised (Löwdin) atomic orbitals, in second variation, and positive where parallel to the atom's spin.", "The dipolar part is summed over the spin density of the run without spin–orbit coupling. It leaves out each atom's field on itself, taking an atom to be all the points that lie nearest to it. With touching spheres as the atoms, it would be −0.0266 meV per magnetic atom, in place of −0.0275.", "In its projected form, r²SCAN sees the spin density only along the direction that is being tested, so a tilt of the spins away from that direction has no exchange field.", "The finest k-mesh has 320 points, with a smearing of 0.05 eV. The directions are compared by their free energies at that smearing. The PAW data and the cutoff, of 528 eV, are the defaults of the DFT code.", "The remaining notes are on the crystal's structure and ground state.", "Another structure of this formula, one from the Materials Project in space group Imma, lies 26 meV per atom below the crystal.", "Without a U, the gap in r²SCAN of a compound with moments on an open d shell can be several times too narrow."]}, "run_times": {"this_property": ["r²SCAN single point (14 atoms, 40 k-points, spin-polarised): 16 s on 4 vCPUs (Intel Xeon).", "NumPy and SciPy, dipolar sum over the spin density: 5 s on 4 vCPUs (Intel Xeon).", "r²SCAN single point with force-theorem magnetic anisotropy, continued from the converged state, 2 runs (14 atoms, 40 k-points, spin-polarised): 54 s and 3.0 min (320-point k-mesh for the non-self-consistent bands) on 4 vCPUs (Intel Xeon).", "Together these used 17 vCPU-minutes."]}}